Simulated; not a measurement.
{"formula": "Y4SiSb2", "space_group": "I-42d", "property": "electric field gradients and quadrupole couplings", "method": {"name": "r²SCAN+rVV10", "program": "dft", "known_error": "These runs use the DFT code's usual PAW data, as the ground state did."}, "notes": ["The gradients are for atoms at rest. Vzz is the tensor's principal value of largest size. A coupling is the size of eQVzz/h, for the isotope's tabulated quadrupole moment Q (Stone, IAEA, INDC(NDS)-0833, 2021).", "Spin–orbit coupling is left out, which can move the gradients at and beside Sb. In our tests it moved some heavy elements' by next to nothing, and Bi's in Bi₂Se₃ by over half.", "The gradients are those of the magnetic state, whose order, uneven filling of the orbitals or slight distortion can give a site a gradient or an asymmetry that the structure's symmetry forbids. Where it makes a site's atoms differ, the largest is given. An NQR line leaves out the hyperfine field of that order, which would split it."], "caution": "Some of these results are doubtful; see the notes after them.", "values": {"sites": {"Y": {"Vzz_1e21_V_per_m2": -1.98, "asymmetry": 0.75}, "Si": {"Vzz_1e21_V_per_m2": 2.87, "asymmetry": 0.0}, "Sb": {"Vzz_1e21_V_per_m2": 8.56, "asymmetry": 0.84, "Vzz_axis": "at right angles to c", "isotope": "121Sb", "quadrupole_coupling_size_MHz": 112, "highest_NQR_line_MHz": 30.5}}}, "structure": {"cell": {"a": 8.963, "c": 9.242}, "sites": [["Y", "16e", 0.0695, 0.1909, 0.2966], ["Si", "4a", 0, 0, 0], ["Sb", "8d", 0.3847, 0.25, 0.125]], "relaxed_in": "r²SCAN+rVV10", "starting_structure": "a guess, made by putting other elements into a known structure and scaling its cell"}, "ground_state": {"method": "r²SCAN+rVV10", "program": "dft", "energy_above_hull_meV_per_atom": 44, "magnetic_order": "ferromagnetic"}, "notes_on_the_results": {"notes": ["By Löwdin's projections in the DFT code, Sb's p orbital along the axis of Vzz holds 1.28 electrons, and the two across it 1.32 each on average. These counts move charge from anions to cations, so they compare only between sites with like neighbours, and to about 0.03 electron. In our tests an imbalance of under 0.2 electron followed the gradient poorly.", "At Y and Si, a coarser mesh of k-points may change the gradient by up to a quarter, or by 0.04 × 10²¹ V/m² where it is small.", "Where the asymmetry is near 1, Vzz's sign and axis say little.", "The remaining notes are on the crystal's structure and ground state.", "DFT often gives a metal weak moments that the real one lacks, so this one's may not be real."]}, "run_times": {"this_property": ["r²SCAN+rVV10 single point with electric field gradients (14 atoms, 8×8×8 k-mesh, spin-polarised): 4.0 min on 4 vCPUs (Intel Xeon).", "r²SCAN+rVV10 single point with electric field gradients on a coarser k-mesh as a check (14 atoms, 256 k-points, spin-polarised): 5.2 min on 4 vCPUs (Intel Xeon).", "r²SCAN+rVV10 single point (14 atoms, 256 k-points, spin-polarised): 66 s on 16 vCPUs (AMD EPYC).", "Together these used 54 vCPU-minutes."]}}